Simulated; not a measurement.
{"formula": "AlCrSbO6", "space_group": "P4_2nm", "property": "Bader charges", "method": {"name": "r²SCAN+U (U = 1 eV on Cr), with Bader's analysis of the density", "program": "our DFT code", "known_error": "In our tests on over 100 crystals, our DFT code's and VASP's mean charges of an element differed by 0.01 e in the median, and by about 0.3 e at most, in perchlorates, where our DFT code's match a calculation with all the electrons."}, "notes": ["A Bader charge is not an oxidation state: in a salt it's usually smaller, and in an alloy it also counts how the atoms share the space.", "Our own script averages the atoms' charges, and gives any maximum of the density on a bond between two like atoms of a non-metal or metalloid to those atoms.", "The values leave out spin–orbit coupling.", "The remaining notes are on the crystal's structure and ground state.", "r²SCAN+U can choose the wrong magnetic order, or give one to a crystal that really has none."], "values": {"mean_charges_e": {"Al": 2.6, "Cr": 2.14, "Sb": 3.11, "O": -1.31}, "mean_basin_volumes_Å3": {"Al": 3.2, "Cr": 6.8, "Sb": 8.8, "O": 11.8}}, "structure": {"cell": {"a": 4.482, "c": 8.913}, "sites": [["Al", "2a", 0, 0, 0], ["Cr", "2a", 0, 0, 0.3313], ["Sb", "2a", 0, 0, 0.6642], ["O", "4c", 0.1893, 0.1893, 0.1632], ["O", "4c", 0.1998, 0.1998, 0.8365], ["O", "4c", 0.2001, 0.2001, 0.494]], "relaxed_in": "r²SCAN+U (U = 1 eV on Cr)", "starting_structure": "a calculated one from the Alexandria database"}, "ground_state": {"method": "r²SCAN+U", "program": "our DFT code", "energy_above_hull_meV_per_atom": 21, "magnetic_order": "antiferromagnetic"}, "notes_on_the_results": {"notes": ["The remaining notes are on the crystal's structure and ground state.", "In our tests on oxides of tetravalent or pentavalent Cr, so narrow a gap in r²SCAN with a U was typically a quarter of HSE06's. So it may be several times too narrow, though the only one that we could set against measurement was too wide."]}, "run_times": {"this_property": ["Our DFT code, r²SCAN+U single point with Bader charges (36 atoms, 144 k-points, spin-polarised): 41 s on 16 vCPUs (AMD EPYC)."]}}